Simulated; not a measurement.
{"material": "amorphous B₀.₇Ca₀.₃O₁.₃₅ on 4H-SiC", "family": "amorphous insulators on GaN and silicon carbide", "design": {"channel": "4H-SiC", "host": "B", "guest": "Ca", "share": 0.3, "nitrogen": 0}, "what": "one periodic stack of amorphous B₀.₇Ca₀.₃O₁.₃₅ and 4H-SiC(0001), with two interfaces", "formula": "Ca15B34C120H24O78Si120", "method": "Quenched from the melt with the learned potential PET-MAD, and partly relaxed in r²SCAN with the channel's inner planes held. The barriers use this stack's line-up, HSE06 edges for the channel, and dielectric-dependent PBE0 edges for the vibrating glass. The channel is two mirrored halves, whose backs are capped with hydrogen and face each other across a gap.", "check_against_measurements": {"summary": "Barriers for holes were compared with 18 photoemission values from three groups, mostly of simple oxides on GaN. A change of insulator within one group's values was 0.63 eV off, against 1.03 eV for predicting no change, but among the metal oxides alone it was hardly better than predicting no change. Barriers for electrons failed the same check (1.6 eV off, no better than no change), and oxynitrides, the interface's own dipole and the other properties are unchecked.", "properties": {"barrier for holes": {"bar": "missed, with an error in a change of 0.63 eV, where 0.5 was allowed and predicting no change gives 1.03", "least_change_taken_as_resolved": "0.65 eV"}}, "failed": {"barrier for electrons": "an error in a change of 1.63 eV, against a bar of 0.50 and 1.60 for predicting no change"}}, "known_limit": "Against 12 measured cases on GaN and SiC, ten of this method's conduction edges were within about 0.8 eV, as often high as low. MgO's was about 3 eV too low, and that of an oxide of Al and Ti 1.5 eV too high. So a change in the barrier for electrons between insulators was no better than predicting none.", "caveats": ["By our own rule, a cell is partly crystallised if its cations' strongest Bragg peak is over half a perfect crystal's. Glassy ones have 0.15 to 0.4 of it, and some lie between.", "The hybrid's gaps of these glasses can miss those of real films by about 2 eV either way. Silica's is 9.9 eV against a measured 8.9 (Afanas'ev and Stesmans, 2000), and MgO's barriers on GaN are 2.3 eV for holes and 0.1 for electrons, against a measured 1.2 and 2.8 (Supardan and colleagues, 2019)."], "quench_ps": 13.8, "partly_crystallised": false, "strongest_bragg_peak_of_the_cations": 0.156, "barriers_ev": {"electrons": 1.287, "holes": 3.865}, "r2scan_gap_at_one_k_point_ev": 3.134, "largest_force_left_ev_angstrom": 0.2, "structure_from_learned_potential": {"lattice_angstrom": [[9.228, 5.328, 0.0], [-9.228, 5.328, 0.0], [0.0, 0.0, 49.482]], "sites_fractional": [["Si", 0.0037, 0.5008, 0.5533], ["Si", 0.1662, 0.8332, 0.5553], ["Si", 0.9925, 0.9996, 0.5542], ["Si", 0.1671, 0.3399, 0.555], ["Si", 0.3286, 0.6644, 0.5535], ["Si", 0.3284, 0.1672, 0.5556], ["Si", 0.5066, 0.5046, 0.5535], ["Si", 0.6703, 0.84, 0.5536], ["Si", 0.5008, 0.0086, 0.5537], ["Si", 0.6645, 0.3282, 0.5533], ["Si", 0.8313, 0.6668, 0.5538], ["Si", 0.8343, 0.1628, 0.5536], ["C", 0.1662, 0.6679, 0.5403], ["C", 0.3322, 0.0026, 0.5416], ["C", 0.1626, 0.1685, 0.5426], ["C", 0.3372, 0.5017, 0.5413], ["C", 0.4982, 0.8358, 0.543], ["C", 0.4993, 0.3334, 0.5416], ["C", 0.6683, 0.6713, 0.5408], ["C", 0.8323, 0.9999, 0.5393], ["C", 0.6691, 0.1668, 0.5404], ["C", 0.8329, 0.4989, 0.5422], ["C", 0.9984, 0.834, 0.5421], ["C", 0.9992, 0.3328, 0.541], ["Si", 0.1666, 0.6671, 0.5028], ["Si", 0.3329, 0.0005, 0.5035], ["Si", 0.1657, 0.1671, 0.5038], ["Si", 0.3339, 0.4998, 0.5031], ["Si", 0.4994, 0.8339, 0.5035], ["Si", 0.4993, 0.3329, 0.5033], ["Si", 0.6672, 0.6678, 0.5028], ["Si", 0.8335, 0.9999, 0.5023], ["Si", 0.6671, 0.1666, 0.5027], ["Si", 0.8334, 0.4997, 0.5033], ["Si", 0.9997, 0.8335, 0.5035], ["Si", 0.9999, 0.3328, 0.5031], ["C", 0.1667, 0.5, 0.4903], ["C", 0.3333, 0.8333, 0.4903], ["C", 0.1667, 1.0, 0.4903], ["C", 0.3333, 0.3333, 0.4903], ["C", 0.5, 0.6667, 0.4903], ["C", 0.5, 0.1667, 0.4903], ["C", 0.6667, 0.5, 0.4903], ["C", 0.8333, 0.8333, 0.4903], ["C", 0.6667, 1.0, 0.4903], ["C", 0.8333, 0.3333, 0.4903], ["C", 0.0, 0.6667, 0.4903], ["C", 0.0, 0.1667, 0.4903], ["Si", 0.1667, 0.5, 0.4521], ["Si", 0.3333, 0.8333, 0.4521], ["Si", 0.1667, 1.0, 0.4521], ["Si", 0.3333, 0.3333, 0.4521], ["Si", 0.5, 0.6667, 0.4521], ["Si", 0.5, 0.1667, 0.4521], ["Si", 0.6667, 0.5, 0.4521], ["Si", 0.8333, 0.8333, 0.4521], ["Si", 0.6667, 1.0, 0.4521], ["Si", 0.8333, 0.3333, 0.4521], ["Si", 0.0, 0.6667, 0.4521], ["Si", 0.0, 0.1667, 0.4521], ["C", 0.1667, 0.6667, 0.4393], ["C", 0.3333, 0.0, 0.4393], ["C", 0.1667, 0.1667, 0.4393], ["C", 0.3333, 0.5, 0.4393], ["C", 0.5, 0.8333, 0.4393], ["C", 0.5, 0.3333, 0.4393], ["C", 0.6667, 0.6667, 0.4393], ["C", 0.8333, 0.0, 0.4393], ["C", 0.6667, 0.1667, 0.4393], ["C", 0.8333, 0.5, 0.4393], ["C", 0.0, 0.8333, 0.4393], ["C", 0.0, 0.3333, 0.4393], ["Si", 0.1667, 0.6667, 0.4012], ["Si", 0.3333, 0.0, 0.4012], ["Si", 0.1667, 0.1667, 0.4012], ["Si", 0.3333, 0.5, 0.4012], ["Si", 0.5, 0.8333, 0.4012], ["Si", 0.5, 0.3333, 0.4012], ["Si", 0.6667, 0.6667, 0.4012], ["Si", 0.8333, 0.0, 0.4012], ["Si", 0.6667, 0.1667, 0.4012], ["Si", 0.8333, 0.5, 0.4012], ["Si", 0.0, 0.8333, 0.4012], ["Si", 0.0, 0.3333, 0.4012], ["C", 1.0, 0.5, 0.3886], ["C", 0.1667, 0.8333, 0.3886], ["C", 0.0, 0.0, 0.3886], ["C", 0.1667, 0.3333, 0.3886], ["C", 0.3333, 0.6667, 0.3886], ["C", 0.3333, 0.1667, 0.3886], ["C", 0.5, 0.5, 0.3886], ["C", 0.6667, 0.8333, 0.3886], ["C", 0.5, 1.0, 0.3886], ["C", 0.6667, 0.3333, 0.3886], ["C", 0.8333, 0.6667, 0.3886], ["C", 0.8333, 0.1667, 0.3886], ["Si", 1.0, 0.5, 0.3503], ["Si", 0.1667, 0.8333, 0.3503], ["Si", 0.0, 0.0, 0.3503], ["Si", 0.1667, 0.3333, 0.3503], ["Si", 0.3333, 0.6667, 0.3503], ["Si", 0.3333, 0.1667, 0.3503], ["Si", 0.5, 0.5, 0.3503], ["Si", 0.6667, 0.8333, 0.3503], ["Si", 0.5, 1.0, 0.3503], ["Si", 0.6667, 0.3333, 0.3503], ["Si", 0.8333, 0.6667, 0.3503], ["Si", 0.8333, 0.1667, 0.3503], ["C", 0.1667, 0.6667, 0.3375], ["C", 0.3333, 0.0, 0.3375], ["C", 0.1667, 0.1667, 0.3375], ["C", 0.3333, 0.5, 0.3375], ["C", 0.5, 0.8333, 0.3375], ["C", 0.5, 0.3333, 0.3375], ["C", 0.6667, 0.6667, 0.3375], ["C", 0.8333, 0.0, 0.3375], ["C", 0.6667, 0.1667, 0.3375], ["C", 0.8333, 0.5, 0.3375], ["C", 0.0, 0.8333, 0.3375], ["C", 0.0, 0.3333, 0.3375], ["H", 0.1667, 0.6667, 0.3159], ["H", 0.3333, 0.0, 0.3159], ["H", 0.1667, 0.1667, 0.3159], ["H", 0.3333, 0.5, 0.3159], ["H", 0.5, 0.8333, 0.3159], ["H", 0.5, 0.3333, 0.3159], ["H", 0.6667, 0.6667, 0.3159], ["H", 0.8333, 0.0, 0.3159], ["H", 0.6667, 0.1667, 0.3159], ["H", 0.8333, 0.5, 0.3159], ["H", 0.0, 0.8333, 0.3159], ["H", 0.0, 0.3333, 0.3159], ["Si", 0.0054, 0.5067, 0.9998], ["Si", 0.1664, 0.8298, 0.0004], ["Si", 0.0065, 0.007, 0.9992], ["Si", 0.1664, 0.3295, 0.0004], ["Si", 0.3286, 0.6677, 0.9999], ["Si", 0.3298, 0.167, 0.0013], ["Si", 0.496, 0.4987, 0.0011], ["Si", 0.6687, 0.8324, 0.9991], ["Si", 0.5048, 0.0069, 0.9994], ["Si", 0.6651, 0.3309, 0.0001], ["Si", 0.8285, 0.6698, 0.9985], ["Si", 0.8278, 0.1695, 0.9999], ["C", 0.1662, 0.6672, 0.0147], ["C", 0.3337, 0.0002, 0.012], ["C", 0.1667, 0.1677, 0.0147], ["C", 0.3303, 0.5006, 0.0126], ["C", 0.5011, 0.8352, 0.011], ["C", 0.4997, 0.3334, 0.0128], ["C", 0.6639, 0.6659, 0.0131], ["C", 0.8348, 0.003, 0.0112], ["C", 0.6663, 0.1685, 0.0145], ["C", 0.8336, 0.5029, 0.0108], ["C", 0.999, 0.8349, 0.0114], ["C", 0.9996, 0.3348, 0.0116], ["Si", 0.1665, 0.6666, 0.0516], ["Si", 0.3335, 0.9998, 0.0506], ["Si", 0.1664, 0.1666, 0.0517], ["Si", 0.3325, 0.5001, 0.0508], ["Si", 0.5004, 0.8338, 0.0501], ["Si", 0.5001, 0.3332, 0.051], ["Si", 0.6663, 0.6666, 0.0509], ["Si", 0.8337, 0.0006, 0.0502], ["Si", 0.6665, 0.1668, 0.0515], ["Si", 0.8336, 0.5009, 0.0501], ["Si", 0.9996, 0.8336, 0.0502], ["Si", 0.9999, 0.3336, 0.0505], ["C", 0.1667, 0.5, 0.0635], ["C", 0.3333, 0.8333, 0.0635], ["C", 0.1667, 1.0, 0.0635], ["C", 0.3333, 0.3333, 0.0635], ["C", 0.5, 0.6667, 0.0635], ["C", 0.5, 0.1667, 0.0635], ["C", 0.6667, 0.5, 0.0635], ["C", 0.8333, 0.8333, 0.0635], ["C", 0.6667, 1.0, 0.0635], ["C", 0.8333, 0.3333, 0.0635], ["C", 0.0, 0.6667, 0.0635], ["C", 0.0, 0.1667, 0.0635], ["Si", 0.1667, 0.5, 0.1018], ["Si", 0.3333, 0.8333, 0.1018], ["Si", 0.1667, 1.0, 0.1018], ["Si", 0.3333, 0.3333, 0.1018], ["Si", 0.5, 0.6667, 0.1018], ["Si", 0.5, 0.1667, 0.1018], ["Si", 0.6667, 0.5, 0.1018], ["Si", 0.8333, 0.8333, 0.1018], ["Si", 0.6667, 1.0, 0.1018], ["Si", 0.8333, 0.3333, 0.1018], ["Si", 0.0, 0.6667, 0.1018], ["Si", 0.0, 0.1667, 0.1018], ["C", 0.1667, 0.6667, 0.1145], ["C", 0.3333, 0.0, 0.1145], ["C", 0.1667, 0.1667, 0.1145], ["C", 0.3333, 0.5, 0.1145], ["C", 0.5, 0.8333, 0.1145], ["C", 0.5, 0.3333, 0.1145], ["C", 0.6667, 0.6667, 0.1145], ["C", 0.8333, 0.0, 0.1145], ["C", 0.6667, 0.1667, 0.1145], ["C", 0.8333, 0.5, 0.1145], ["C", 0.0, 0.8333, 0.1145], ["C", 0.0, 0.3333, 0.1145], ["Si", 0.1667, 0.6667, 0.1527], ["Si", 0.3333, 0.0, 0.1527], ["Si", 0.1667, 0.1667, 0.1527], ["Si", 0.3333, 0.5, 0.1527], ["Si", 0.5, 0.8333, 0.1527], ["Si", 0.5, 0.3333, 0.1527], ["Si", 0.6667, 0.6667, 0.1527], ["Si", 0.8333, 0.0, 0.1527], ["Si", 0.6667, 0.1667, 0.1527], ["Si", 0.8333, 0.5, 0.1527], ["Si", 0.0, 0.8333, 0.1527], ["Si", 0.0, 0.3333, 0.1527], ["C", 1.0, 0.5, 0.1653], ["C", 0.1667, 0.8333, 0.1653], ["C", 0.0, 0.0, 0.1653], ["C", 0.1667, 0.3333, 0.1653], ["C", 0.3333, 0.6667, 0.1653], ["C", 0.3333, 0.1667, 0.1653], ["C", 0.5, 0.5, 0.1653], ["C", 0.6667, 0.8333, 0.1653], ["C", 0.5, 1.0, 0.1653], ["C", 0.6667, 0.3333, 0.1653], ["C", 0.8333, 0.6667, 0.1653], ["C", 0.8333, 0.1667, 0.1653], ["Si", 1.0, 0.5, 0.2035], ["Si", 0.1667, 0.8333, 0.2035], ["Si", 0.0, 0.0, 0.2035], ["Si", 0.1667, 0.3333, 0.2035], ["Si", 0.3333, 0.6667, 0.2035], ["Si", 0.3333, 0.1667, 0.2035], ["Si", 0.5, 0.5, 0.2035], ["Si", 0.6667, 0.8333, 0.2035], ["Si", 0.5, 1.0, 0.2035], ["Si", 0.6667, 0.3333, 0.2035], ["Si", 0.8333, 0.6667, 0.2035], ["Si", 0.8333, 0.1667, 0.2035], ["C", 0.1667, 0.6667, 0.2163], ["C", 0.3333, 0.0, 0.2163], ["C", 0.1667, 0.1667, 0.2163], ["C", 0.3333, 0.5, 0.2163], ["C", 0.5, 0.8333, 0.2163], ["C", 0.5, 0.3333, 0.2163], ["C", 0.6667, 0.6667, 0.2163], ["C", 0.8333, 0.0, 0.2163], ["C", 0.6667, 0.1667, 0.2163], ["C", 0.8333, 0.5, 0.2163], ["C", 0.0, 0.8333, 0.2163], ["C", 0.0, 0.3333, 0.2163], ["H", 0.1667, 0.6667, 0.2379], ["H", 0.3333, 0.0, 0.2379], ["H", 0.1667, 0.1667, 0.2379], ["H", 0.3333, 0.5, 0.2379], ["H", 0.5, 0.8333, 0.2379], ["H", 0.5, 0.3333, 0.2379], ["H", 0.6667, 0.6667, 0.2379], ["H", 0.8333, 0.0, 0.2379], ["H", 0.6667, 0.1667, 0.2379], ["H", 0.8333, 0.5, 0.2379], ["H", 0.0, 0.8333, 0.2379], ["H", 0.0, 0.3333, 0.2379], ["O", 0.2505, 0.1563, 0.6472], ["B", 0.1003, 0.1333, 0.7949], ["Ca", 0.1387, 0.9742, 0.6159], ["Ca", 0.2299, 0.4574, 0.781], ["B", 0.6439, 0.9313, 0.7669], ["O", 0.5713, 0.6413, 0.7846], ["O", 0.9961, 0.7326, 0.6933], ["O", 0.1702, 0.363, 0.9051], ["O", 0.5043, 0.6913, 0.711], ["O", 0.6452, 0.5334, 0.8185], ["O", 0.6223, 0.2333, 0.7433], ["O", 0.6197, 0.9809, 0.6505], ["O", 0.2939, 0.449, 0.6528], ["B", 0.2247, 0.3996, 0.7296], ["B", 0.6084, 0.6063, 0.8388], ["O", 0.0439, 0.0173, 0.7812], ["B", 0.5621, 0.1736, 0.601], ["O", 0.1558, 0.2523, 0.8072], ["B", 0.1735, 0.167, 0.9577], ["Ca", 0.4233, 0.3363, 0.6211], ["O", 0.798, 0.0873, 0.8498], ["B", 0.2374, 0.8175, 0.9202], ["O", 0.5399, 0.5191, 0.587], ["O", 0.2993, 0.6648, 0.9675], ["O", 0.157, 0.5196, 0.6249], ["O", 0.8251, 0.9999, 0.6259], ["O", 0.0377, 0.5314, 0.9666], ["B", 0.5867, 0.7499, 0.8029], ["O", 0.0047, 0.7606, 0.8227], ["O", 0.3762, 0.4654, 0.7379], ["B", 0.3878, 0.5737, 0.719], ["B", 0.4931, 0.5099, 0.942], ["B", 0.0979, 0.7849, 0.6723], ["O", 0.8059, 0.6782, 0.9658], ["O", 0.6897, 0.8666, 0.5866], ["Ca", 0.9886, 0.7681, 0.7774], ["O", 0.5145, 0.0379, 0.5873], ["O", 0.7505, 0.5822, 0.7737], ["O", 0.5999, 0.1492, 0.8454], ["B", 0.9613, 0.7073, 0.8458], ["B", 0.2685, 0.1886, 0.6731], ["O", 0.0408, 0.0376, 0.9666], ["B", 0.8288, 0.003, 0.5971], ["O", 0.1677, 0.7987, 0.9682], ["O", 0.6576, 0.3038, 0.9673], ["O", 0.5681, 0.0513, 0.7096], ["B", 0.6945, 0.1114, 0.8466], ["Ca", 0.9726, 0.2511, 0.8769], ["B", 0.1853, 0.3573, 0.6702], ["O", 0.912, 0.6507, 0.8684], ["O", 0.8315, 0.1323, 0.586], ["O", 0.0678, 0.7635, 0.6466], ["O", 0.5339, 0.042, 0.9669], ["Ca", 0.9734, 0.0507, 0.7381], ["O", 0.1971, 0.1821, 0.9288], ["O", 0.2449, 0.8842, 0.6821], ["O", 0.1619, 0.8314, 0.5874], ["B", 0.2727, 0.5613, 0.642], ["Ca", 0.6851, 0.3871, 0.8529], ["O", 0.3055, 0.1683, 0.9686], ["O", 0.3321, 0.6849, 0.7657], ["B", 0.6375, 0.3219, 0.724], ["O", 0.1621, 0.2988, 0.9675], ["O", 0.2411, 0.5107, 0.7117], ["O", 0.1759, 0.6845, 0.9283], ["O", 0.6527, 0.4016, 0.7047], ["Ca", 0.4318, 0.1744, 0.9289], ["O", 0.129, 0.9703, 0.712], ["B", 0.9234, 0.2864, 0.6629], ["Ca", 0.6698, 0.6776, 0.7389], ["B", 0.6753, 0.5639, 0.6008], ["B", 0.7281, 0.2948, 0.9099], ["O", 0.9595, 0.9934, 0.5872], ["O", 0.6051, 0.8764, 0.7935], ["O", 0.65, 0.3022, 0.5864], ["O", 0.7412, 0.9155, 0.7522], ["O", 0.1736, 0.3795, 0.5873], ["O", 0.0491, 0.5029, 0.793], ["B", 0.6588, 0.5789, 0.7918], ["B", 0.6642, 0.1743, 0.9571], ["O", 0.3444, 0.1387, 0.6899], ["Ca", 0.6181, 0.2013, 0.6679], ["O", 0.3675, 0.6981, 0.6481], ["O", 0.9146, 0.8034, 0.733], ["O", 0.8032, 0.1826, 0.967], ["O", 0.3057, 0.6442, 0.5865], ["B", 0.2688, 0.7565, 0.7622], ["O", 0.4732, 0.4803, 0.9686], ["O", 0.6474, 0.3534, 0.9002], ["O", 0.2121, 0.2649, 0.686], ["O", 0.5851, 0.7177, 0.8299], ["O", 0.5277, 0.1793, 0.6264], ["O", 0.8661, 0.341, 0.9022], ["O", 0.5793, 0.0086, 0.7581], ["O", 0.8597, 0.1365, 0.6656], ["B", 0.2454, 0.9977, 0.6957], ["O", 0.6154, 0.6307, 0.9337], ["O", 0.837, 0.8369, 0.9281], ["O", 0.3195, 0.1687, 0.588], ["O", 0.2973, 0.9435, 0.9115], ["O", 0.0636, 0.3661, 0.6721], ["O", 0.6078, 0.5633, 0.8637], ["O", 0.6565, 0.1778, 0.9282], ["B", 0.0095, 0.826, 0.7134], ["Ca", 0.7421, 0.6049, 0.9002], ["B", 0.5885, 0.087, 0.7356], ["B", 0.7647, 0.0375, 0.6465], ["B", 0.8748, 0.9689, 0.9227], ["Ca", 0.0005, 0.3353, 0.9383], ["O", 0.849, 0.3487, 0.6538], ["B", 0.7314, 0.7397, 0.9513], ["Ca", 0.9212, 0.545, 0.6253], ["O", 0.684, 0.8217, 0.9665], ["O", 0.4039, 0.4138, 0.9227], ["Ca", 0.489, 0.842, 0.6132], ["O", 0.116, 0.2961, 0.7431], ["O", 0.1998, 0.8221, 0.7584], ["O", 0.8076, 0.6447, 0.5871], ["B", 0.1653, 0.5076, 0.5964], ["B", 0.1724, 0.6715, 0.9585], ["O", 0.9044, 0.0902, 0.914], ["B", 0.2526, 0.3234, 0.9185], ["B", 0.9698, 0.4566, 0.8137], ["O", 0.6729, 0.5195, 0.6257], ["O", 0.0304, 0.5033, 0.5861], ["Ca", 0.4613, 0.8397, 0.6845], ["O", 0.8969, 0.41, 0.835]]}, "structure_after_r2scan": {"lattice_angstrom": [[9.228, 5.328, 0.0], [-9.228, 5.328, 0.0], [0.0, 0.0, 49.482]], "sites_fractional": [["Si", 0.0033, 0.4983, 0.5534], ["Si", 0.1673, 0.8313, 0.555], ["Si", 0.9936, 0.9977, 0.5533], ["Si", 0.1667, 0.3362, 0.5544], ["Si", 0.3271, 0.6603, 0.5535], ["Si", 0.329, 0.1649, 0.5551], ["Si", 0.5071, 0.5026, 0.5536], ["Si", 0.671, 0.8381, 0.5537], ["Si", 0.5008, 0.0055, 0.5531], ["Si", 0.6642, 0.3258, 0.553], ["Si", 0.8319, 0.6651, 0.5537], ["Si", 0.835, 0.1614, 0.5533], ["C", 0.1658, 0.6654, 0.5404], ["C", 0.3327, 0.0005, 0.5413], ["C", 0.1635, 0.1664, 0.5423], ["C", 0.3375, 0.4992, 0.5413], ["C", 0.4977, 0.8325, 0.5433], ["C", 0.4995, 0.332, 0.5416], ["C", 0.6686, 0.6698, 0.541], ["C", 0.8322, 0.9981, 0.5391], ["C", 0.6695, 0.1649, 0.5403], ["C", 0.833, 0.4971, 0.5424], ["C", 0.9992, 0.8319, 0.5419], ["C", 0.9991, 0.3311, 0.5408], ["Si", 0.1665, 0.6666, 0.5028], ["Si", 0.333, 0.0001, 0.5033], ["Si", 0.1659, 0.1668, 0.5035], ["Si", 0.3341, 0.4995, 0.5031], ["Si", 0.4992, 0.833, 0.5035], ["Si", 0.4993, 0.3327, 0.5032], ["Si", 0.6672, 0.6678, 0.5029], ["Si", 0.8332, 0.9996, 0.5022], ["Si", 0.6674, 0.1664, 0.5026], ["Si", 0.8335, 0.4993, 0.5033], ["Si", 0.9997, 0.833, 0.5034], ["Si", 0.9997, 0.3325, 0.503], ["C", 0.1667, 0.5, 0.4903], ["C", 0.3333, 0.8333, 0.4903], ["C", 0.1667, 1.0, 0.4903], ["C", 0.3333, 0.3333, 0.4903], ["C", 0.5, 0.6667, 0.4903], ["C", 0.5, 0.1667, 0.4903], ["C", 0.6667, 0.5, 0.4903], ["C", 0.8333, 0.8333, 0.4903], ["C", 0.6667, 1.0, 0.4903], ["C", 0.8333, 0.3333, 0.4903], ["C", 0.0, 0.6667, 0.4903], ["C", 0.0, 0.1667, 0.4903], ["Si", 0.1667, 0.5, 0.4521], ["Si", 0.3333, 0.8333, 0.4521], ["Si", 0.1667, 1.0, 0.4521], ["Si", 0.3333, 0.3333, 0.4521], ["Si", 0.5, 0.6667, 0.4521], ["Si", 0.5, 0.1667, 0.4521], ["Si", 0.6667, 0.5, 0.4521], ["Si", 0.8333, 0.8333, 0.4521], ["Si", 0.6667, 1.0, 0.4521], ["Si", 0.8333, 0.3333, 0.4521], ["Si", 0.0, 0.6667, 0.4521], ["Si", 0.0, 0.1667, 0.4521], ["C", 0.1667, 0.6667, 0.4393], ["C", 0.3333, 0.0, 0.4393], ["C", 0.1667, 0.1667, 0.4393], ["C", 0.3333, 0.5, 0.4393], ["C", 0.5, 0.8333, 0.4393], ["C", 0.5, 0.3333, 0.4393], ["C", 0.6667, 0.6667, 0.4393], ["C", 0.8333, 0.0, 0.4393], ["C", 0.6667, 0.1667, 0.4393], ["C", 0.8333, 0.5, 0.4393], ["C", 0.0, 0.8333, 0.4393], ["C", 0.0, 0.3333, 0.4393], ["Si", 0.1667, 0.6667, 0.4012], ["Si", 0.3333, 0.0, 0.4012], ["Si", 0.1667, 0.1667, 0.4012], ["Si", 0.3333, 0.5, 0.4012], ["Si", 0.5, 0.8333, 0.4012], ["Si", 0.5, 0.3333, 0.4012], ["Si", 0.6667, 0.6667, 0.4012], ["Si", 0.8333, 0.0, 0.4012], ["Si", 0.6667, 0.1667, 0.4012], ["Si", 0.8333, 0.5, 0.4012], ["Si", 0.0, 0.8333, 0.4012], ["Si", 0.0, 0.3333, 0.4012], ["C", 1.0, 0.5, 0.3886], ["C", 0.1667, 0.8333, 0.3886], ["C", 0.0, 0.0, 0.3886], ["C", 0.1667, 0.3333, 0.3886], ["C", 0.3333, 0.6667, 0.3886], ["C", 0.3333, 0.1667, 0.3886], ["C", 0.5, 0.5, 0.3886], ["C", 0.6667, 0.8333, 0.3886], ["C", 0.5, 1.0, 0.3886], ["C", 0.6667, 0.3333, 0.3886], ["C", 0.8333, 0.6667, 0.3886], ["C", 0.8333, 0.1667, 0.3886], ["Si", 1.0, 0.5, 0.3503], ["Si", 0.1667, 0.8333, 0.3503], ["Si", 0.0, 0.0, 0.3503], ["Si", 0.1667, 0.3333, 0.3503], ["Si", 0.3333, 0.6667, 0.3503], ["Si", 0.3333, 0.1667, 0.3503], ["Si", 0.5, 0.5, 0.3503], ["Si", 0.6667, 0.8333, 0.3503], ["Si", 0.5, 1.0, 0.3503], ["Si", 0.6667, 0.3333, 0.3503], ["Si", 0.8333, 0.6667, 0.3503], ["Si", 0.8333, 0.1667, 0.3503], ["C", 0.1667, 0.6667, 0.3375], ["C", 0.3333, 0.0, 0.3375], ["C", 0.1667, 0.1667, 0.3375], ["C", 0.3333, 0.5, 0.3375], ["C", 0.5, 0.8333, 0.3375], ["C", 0.5, 0.3333, 0.3375], ["C", 0.6667, 0.6667, 0.3375], ["C", 0.8333, 0.0, 0.3375], ["C", 0.6667, 0.1667, 0.3375], ["C", 0.8333, 0.5, 0.3375], ["C", 0.0, 0.8333, 0.3375], ["C", 0.0, 0.3333, 0.3375], ["H", 0.1667, 0.6667, 0.3159], ["H", 0.3333, 0.0, 0.3159], ["H", 0.1667, 0.1667, 0.3159], ["H", 0.3333, 0.5, 0.3159], ["H", 0.5, 0.8333, 0.3159], ["H", 0.5, 0.3333, 0.3159], ["H", 0.6667, 0.6667, 0.3159], ["H", 0.8333, 0.0, 0.3159], ["H", 0.6667, 0.1667, 0.3159], ["H", 0.8333, 0.5, 0.3159], ["H", 0.0, 0.8333, 0.3159], ["H", 0.0, 0.3333, 0.3159], ["Si", 0.0048, 0.5058, 0.9998], ["Si", 0.1663, 0.8295, 0.0004], ["Si", 0.0058, 0.0058, 0.9993], ["Si", 0.1666, 0.3292, 0.0005], ["Si", 0.3288, 0.6669, 1.0], ["Si", 0.3297, 0.1663, 0.0017], ["Si", 0.4963, 0.4986, 0.0011], ["Si", 0.6687, 0.8315, 0.9991], ["Si", 0.5041, 0.0055, 0.9995], ["Si", 0.6646, 0.3303, 0.0001], ["Si", 0.8288, 0.6687, 0.9988], ["Si", 0.828, 0.1686, 0.0004], ["C", 0.1662, 0.6668, 0.0146], ["C", 0.3335, 0.9995, 0.012], ["C", 0.1663, 0.167, 0.0147], ["C", 0.3306, 0.5002, 0.0125], ["C", 0.5012, 0.8344, 0.0108], ["C", 0.4997, 0.3333, 0.0127], ["C", 0.664, 0.6653, 0.0131], ["C", 0.8345, 0.0021, 0.0112], ["C", 0.6658, 0.1677, 0.0145], ["C", 0.8333, 0.5019, 0.0107], ["C", 0.9991, 0.8343, 0.0113], ["C", 0.9999, 0.3344, 0.0115], ["Si", 0.1664, 0.6664, 0.0515], ["Si", 0.3335, 0.9996, 0.0506], ["Si", 0.1663, 0.1665, 0.0517], ["Si", 0.3324, 0.5, 0.0508], ["Si", 0.5004, 0.8336, 0.0501], ["Si", 0.5002, 0.3332, 0.051], ["Si", 0.6662, 0.6664, 0.0509], ["Si", 0.8336, 0.0004, 0.0502], ["Si", 0.6663, 0.1666, 0.0515], ["Si", 0.8335, 0.5006, 0.0501], ["Si", 0.9997, 0.8335, 0.0502], ["Si", 0.0001, 0.3336, 0.0505], ["C", 0.1667, 0.5, 0.0635], ["C", 0.3333, 0.8333, 0.0635], ["C", 0.1667, 1.0, 0.0635], ["C", 0.3333, 0.3333, 0.0635], ["C", 0.5, 0.6667, 0.0635], ["C", 0.5, 0.1667, 0.0635], ["C", 0.6667, 0.5, 0.0635], ["C", 0.8333, 0.8333, 0.0635], ["C", 0.6667, 1.0, 0.0635], ["C", 0.8333, 0.3333, 0.0635], ["C", 0.0, 0.6667, 0.0635], ["C", 0.0, 0.1667, 0.0635], ["Si", 0.1667, 0.5, 0.1018], ["Si", 0.3333, 0.8333, 0.1018], ["Si", 0.1667, 1.0, 0.1018], ["Si", 0.3333, 0.3333, 0.1018], ["Si", 0.5, 0.6667, 0.1018], ["Si", 0.5, 0.1667, 0.1018], ["Si", 0.6667, 0.5, 0.1018], ["Si", 0.8333, 0.8333, 0.1018], ["Si", 0.6667, 1.0, 0.1018], ["Si", 0.8333, 0.3333, 0.1018], ["Si", 0.0, 0.6667, 0.1018], ["Si", 0.0, 0.1667, 0.1018], ["C", 0.1667, 0.6667, 0.1145], ["C", 0.3333, 0.0, 0.1145], ["C", 0.1667, 0.1667, 0.1145], ["C", 0.3333, 0.5, 0.1145], ["C", 0.5, 0.8333, 0.1145], ["C", 0.5, 0.3333, 0.1145], ["C", 0.6667, 0.6667, 0.1145], ["C", 0.8333, 0.0, 0.1145], ["C", 0.6667, 0.1667, 0.1145], ["C", 0.8333, 0.5, 0.1145], ["C", 0.0, 0.8333, 0.1145], ["C", 0.0, 0.3333, 0.1145], ["Si", 0.1667, 0.6667, 0.1527], ["Si", 0.3333, 0.0, 0.1527], ["Si", 0.1667, 0.1667, 0.1527], ["Si", 0.3333, 0.5, 0.1527], ["Si", 0.5, 0.8333, 0.1527], ["Si", 0.5, 0.3333, 0.1527], ["Si", 0.6667, 0.6667, 0.1527], ["Si", 0.8333, 0.0, 0.1527], ["Si", 0.6667, 0.1667, 0.1527], ["Si", 0.8333, 0.5, 0.1527], ["Si", 0.0, 0.8333, 0.1527], ["Si", 0.0, 0.3333, 0.1527], ["C", 1.0, 0.5, 0.1653], ["C", 0.1667, 0.8333, 0.1653], ["C", 0.0, 0.0, 0.1653], ["C", 0.1667, 0.3333, 0.1653], ["C", 0.3333, 0.6667, 0.1653], ["C", 0.3333, 0.1667, 0.1653], ["C", 0.5, 0.5, 0.1653], ["C", 0.6667, 0.8333, 0.1653], ["C", 0.5, 1.0, 0.1653], ["C", 0.6667, 0.3333, 0.1653], ["C", 0.8333, 0.6667, 0.1653], ["C", 0.8333, 0.1667, 0.1653], ["Si", 1.0, 0.5, 0.2035], ["Si", 0.1667, 0.8333, 0.2035], ["Si", 0.0, 0.0, 0.2035], ["Si", 0.1667, 0.3333, 0.2035], ["Si", 0.3333, 0.6667, 0.2035], ["Si", 0.3333, 0.1667, 0.2035], ["Si", 0.5, 0.5, 0.2035], ["Si", 0.6667, 0.8333, 0.2035], ["Si", 0.5, 1.0, 0.2035], ["Si", 0.6667, 0.3333, 0.2035], ["Si", 0.8333, 0.6667, 0.2035], ["Si", 0.8333, 0.1667, 0.2035], ["C", 0.1667, 0.6667, 0.2163], ["C", 0.3333, 0.0, 0.2163], ["C", 0.1667, 0.1667, 0.2163], ["C", 0.3333, 0.5, 0.2163], ["C", 0.5, 0.8333, 0.2163], ["C", 0.5, 0.3333, 0.2163], ["C", 0.6667, 0.6667, 0.2163], ["C", 0.8333, 0.0, 0.2163], ["C", 0.6667, 0.1667, 0.2163], ["C", 0.8333, 0.5, 0.2163], ["C", 0.0, 0.8333, 0.2163], ["C", 0.0, 0.3333, 0.2163], ["H", 0.1667, 0.6667, 0.2379], ["H", 0.3333, 0.0, 0.2379], ["H", 0.1667, 0.1667, 0.2379], ["H", 0.3333, 0.5, 0.2379], ["H", 0.5, 0.8333, 0.2379], ["H", 0.5, 0.3333, 0.2379], ["H", 0.6667, 0.6667, 0.2379], ["H", 0.8333, 0.0, 0.2379], ["H", 0.6667, 0.1667, 0.2379], ["H", 0.8333, 0.5, 0.2379], ["H", 0.0, 0.8333, 0.2379], ["H", 0.0, 0.3333, 0.2379], ["O", 0.2594, 0.1433, 0.6461], ["B", 0.1827, 0.1177, 0.7941], ["Ca", 0.136, 0.97, 0.6141], ["Ca", 0.3131, 0.4428, 0.7831], ["B", 0.694, 0.916, 0.763], ["O", 0.6175, 0.6217, 0.7827], ["O", 0.0525, 0.7213, 0.6938], ["O", 0.1729, 0.3636, 0.9062], ["O", 0.5511, 0.6713, 0.7094], ["O", 0.696, 0.5283, 0.8186], ["O", 0.689, 0.2189, 0.7386], ["O", 0.6221, 0.9546, 0.6484], ["O", 0.286, 0.4228, 0.6529], ["B", 0.2731, 0.3866, 0.7307], ["B", 0.6478, 0.5977, 0.8376], ["O", 0.1108, 0.0036, 0.7803], ["B", 0.5665, 0.1667, 0.6003], ["O", 0.2533, 0.2355, 0.8063], ["B", 0.1736, 0.1656, 0.9579], ["Ca", 0.4337, 0.3274, 0.62], ["O", 0.8232, 0.073, 0.8486], ["B", 0.2413, 0.8179, 0.9206], ["O", 0.5421, 0.5167, 0.5873], ["O", 0.2987, 0.6633, 0.9674], ["O", 0.1538, 0.5019, 0.6253], ["O", 0.8446, 0.0066, 0.6255], ["O", 0.0371, 0.5305, 0.9664], ["B", 0.629, 0.7337, 0.7997], ["O", 0.0559, 0.7415, 0.8236], ["O", 0.4249, 0.4485, 0.7374], ["B", 0.4361, 0.5543, 0.7178], ["B", 0.4965, 0.5097, 0.942], ["B", 0.1363, 0.7811, 0.6704], ["O", 0.807, 0.6757, 0.9659], ["O", 0.6921, 0.8664, 0.5871], ["Ca", 0.0401, 0.7544, 0.7781], ["O", 0.5158, 0.0322, 0.5869], ["O", 0.806, 0.5716, 0.7744], ["O", 0.6494, 0.1641, 0.841], ["B", 0.0001, 0.6965, 0.8465], ["B", 0.2814, 0.1758, 0.6718], ["O", 0.0398, 0.0365, 0.9665], ["B", 0.8346, 0.0025, 0.5965], ["O", 0.168, 0.7981, 0.968], ["O", 0.6556, 0.3015, 0.9672], ["O", 0.5694, 0.0241, 0.707], ["B", 0.7301, 0.11, 0.8438], ["Ca", 0.9841, 0.2444, 0.8779], ["B", 0.184, 0.3338, 0.6714], ["O", 0.9357, 0.6439, 0.8686], ["O", 0.8343, 0.131, 0.5859], ["O", 0.0857, 0.7596, 0.6458], ["O", 0.5334, 0.0408, 0.9668], ["Ca", 0.0316, 0.0411, 0.7381], ["O", 0.1999, 0.1808, 0.9289], ["O", 0.2873, 0.8884, 0.677], ["O", 0.1662, 0.8288, 0.5871], ["B", 0.2705, 0.5382, 0.6418], ["Ca", 0.7435, 0.393, 0.8569], ["O", 0.3046, 0.1666, 0.9689], ["O", 0.3768, 0.6573, 0.7645], ["B", 0.692, 0.3311, 0.7284], ["O", 0.1618, 0.2974, 0.9673], ["O", 0.2875, 0.4911, 0.7113], ["O", 0.1763, 0.6839, 0.9281], ["O", 0.6947, 0.4377, 0.7181], ["Ca", 0.436, 0.173, 0.9313], ["O", 0.1838, 0.9599, 0.7123], ["B", 0.9251, 0.2804, 0.6649], ["Ca", 0.7248, 0.6562, 0.7367], ["B", 0.6783, 0.5634, 0.6009], ["B", 0.7297, 0.2913, 0.9102], ["O", 0.9619, 0.9907, 0.5864], ["O", 0.6489, 0.8586, 0.7892], ["O", 0.6485, 0.2977, 0.5863], ["O", 0.7974, 0.9047, 0.7497], ["O", 0.1705, 0.3706, 0.5869], ["O", 0.1345, 0.4711, 0.8019], ["B", 0.7103, 0.5674, 0.7916], ["B", 0.6655, 0.1723, 0.9576], ["O", 0.3759, 0.1406, 0.6871], ["Ca", 0.6226, 0.1667, 0.6659], ["O", 0.3717, 0.6738, 0.6474], ["O", 0.9727, 0.7912, 0.7338], ["O", 0.8038, 0.1822, 0.9674], ["O", 0.3018, 0.6351, 0.5867], ["B", 0.3048, 0.7187, 0.7598], ["O", 0.4749, 0.4826, 0.9685], ["O", 0.6543, 0.3569, 0.9015], ["O", 0.2127, 0.2374, 0.6858], ["O", 0.6222, 0.7052, 0.8269], ["O", 0.5373, 0.1709, 0.6262], ["O", 0.8633, 0.3326, 0.8999], ["O", 0.6249, 0.9866, 0.753], ["O", 0.8465, 0.128, 0.6658], ["B", 0.2902, 0.9959, 0.693], ["O", 0.6201, 0.629, 0.9333], ["O", 0.8427, 0.8365, 0.9281], ["O", 0.3213, 0.1638, 0.5876], ["O", 0.303, 0.9444, 0.9121], ["O", 0.0633, 0.3434, 0.6755], ["O", 0.6397, 0.5582, 0.8628], ["O", 0.662, 0.1762, 0.9284], ["B", 0.0673, 0.8137, 0.7142], ["Ca", 0.7583, 0.6103, 0.9014], ["B", 0.6241, 0.0659, 0.7315], ["B", 0.7693, 0.0265, 0.6454], ["B", 0.8808, 0.9704, 0.9246], ["Ca", 0.9992, 0.333, 0.939], ["O", 0.8571, 0.3514, 0.6573], ["B", 0.7325, 0.7366, 0.9518], ["Ca", 0.9235, 0.5382, 0.6253], ["O", 0.6851, 0.8193, 0.9664], ["O", 0.4064, 0.4132, 0.9229], ["Ca", 0.4779, 0.8279, 0.6117], ["O", 0.1684, 0.2861, 0.7454], ["O", 0.2294, 0.7761, 0.7547], ["O", 0.8098, 0.6446, 0.5872], ["B", 0.1619, 0.4965, 0.5963], ["B", 0.1724, 0.6705, 0.9587], ["O", 0.9069, 0.0909, 0.916], ["B", 0.2555, 0.3227, 0.9192], ["B", 0.0522, 0.4378, 0.822], ["O", 0.6772, 0.518, 0.6258], ["O", 0.0287, 0.4972, 0.5864], ["Ca", 0.4829, 0.8068, 0.6834], ["O", 0.9717, 0.4018, 0.8425]]}, "definitions": "The barrier for holes is the channel's valence edge less the insulator's, and that for electrons is the insulator's conduction edge less the channel's. By our own rule, the glass's valence edge passes over one filled level for every 20 anions, which in oxides usually puts it 0.2 to 0.7 eV under the highest, and with nitrogen can put it further. Its conduction edge passes over up to as many empty levels that are spread over fewer than ten atoms.", "run_times": ["r²SCAN and HSE06 on the channel's crystal (8 atoms): 8 s on 16 vCPUs (Intel Xeon).", "melt, quench and vibrations of the glass with PET-MAD, 6 runs (127 atoms): 3,410 to 4,682 s each on 4 vCPUs (AMD EPYC).", "r²SCAN relaxation of the glass in the DFT code, 6 runs (127 atoms): 253 to 1,077 s each on 16 vCPUs (AMD EPYC, Intel Xeon).", "levels of the glass in the DFT code, once with HSE06 and twice with dielectric-dependent PBE0, 6 runs (127 atoms): 277 to 637 s each on 16 vCPUs (AMD EPYC, Intel Xeon).", "melt and quench of the insulator on the channel with PET-MAD, 10 runs (295 atoms): 788 to 1,996 s each on 16 vCPUs (AMD EPYC, Intel Xeon).", "r²SCAN relaxation of the stack in the DFT code, 10 runs (391 atoms): 202 to 588 s each on 16 vCPUs (AMD EPYC, Intel Xeon)."]}